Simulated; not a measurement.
{"formula": "Pt", "space_group": "Fm-3m", "property": "Bader charges", "method": {"name": "r²SCAN, with Bader's analysis of the density", "program": "our DFT code", "known_error": "In our tests on over 100 crystals, our DFT code's and VASP's mean charges of an element differed by 0.01 e in the median, and by about 0.3 e at most, in perchlorates, where our DFT code's match a calculation with all the electrons."}, "notes": ["A Bader charge is not an oxidation state: in a salt it's usually smaller, and in an alloy it also counts how the atoms share the space.", "Our own script averages the atoms' charges, and gives any maximum of the density on a bond between two like atoms of a non-metal or metalloid to those atoms.", "Electrons between the atoms, as in an electride, count as an atom's unless the density has a maximum there.", "The values leave out spin–orbit coupling."], "caution": "The crystal's structure or ground state is in some doubt; see the notes after the results.", "values": {"mean_charges_e": {"Pt": 0.0}, "mean_basin_volumes_Å3": {"Pt": 15.3}}, "structure": {"cell": {"a": 3.94}, "sites": [["Pt", "4a", 0, 0, 0]], "relaxed_in": "r²SCAN", "starting_structure": "a calculated one from the Open Quantum Materials Database"}, "ground_state": {"method": "r²SCAN", "program": "our DFT code", "energy_above_hull_meV_per_atom": 0, "magnetic_order": "none"}, "notes_on_the_results": {"notes": ["The remaining notes are on the crystal's structure and ground state.", "The crystal's relaxation began in space group R-3m with 1 atom in the primitive cell, and ended within 0.03 Å of the higher symmetry of space group Fm-3m.", "Learned potentials relaxed some other structures of this formula and put them higher, and DFT didn't calculate them, so one may still be lower."]}, "run_times": {"this_property": ["Our DFT code, r²SCAN single point with Bader charges (1 atom, 24×24×24 k-mesh): 2 s on 4 vCPUs (AMD EPYC)."]}}